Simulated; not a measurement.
{"formula": "SrSn3S4", "space_group": "Pm", "property": "effective masses", "method": {"name": "r²SCAN+rVV10 without spin–orbit coupling or phonons, as the bare bands' conductivity masses, averaged over each edge's carriers at 300 K", "program": "The DFT code and BoltzTraP2 26.3.1", "known_error": "In our tests against HSE06 with spin–orbit coupling, r²SCAN's mean masses were 8% off for the electrons of 12 semiconductors and 13% off for the holes of nine, which were mostly too light."}, "notes": ["A carrier's mass is the harmonic mean over directions.", "The distance to the next band is the least at one k-point, among the states within 0.1 eV of the edge.", "Spin–orbit coupling on its heavy atoms can change the masses markedly.", "Coordinates of k are in the reciprocal axes of the conventional cell.", "The remaining notes are on the crystal's structure and ground state.", "The gap in r²SCAN+rVV10 is typically 20 to 30% too narrow, by our tests."], "caution": "The crystal's structure or ground state is in some doubt; see the notes after the results.", "structure": {"cell": {"a": 6.173, "b": 4.136, "c": 8.288, "beta": 111.85}, "sites": [["Sr", "1a", 0, 0, 0], ["Sn", "1a", 0.4465, 0, 0.5066], ["Sn", "1b", 0.4094, 0.5, -0.0634], ["Sn", "1b", 0.8704, 0.5, 0.4354], ["S", "1a", 0.116, 0, 0.6371], ["S", "1a", 0.6066, 0, 0.1368], ["S", "1b", 0.1704, 0.5, 0.2889], ["S", "1b", 0.6764, 0.5, 0.776]], "relaxed_in": "r²SCAN+rVV10", "starting_structure": "a calculated one from the Alexandria database"}, "values": {"electron_mass_mₑ": 0.33, "electron_masses_by_direction_mₑ": {"along b": 0.26, "at 8° from [101]": 0.28, "at 10° from [10−1]": 0.57}, "electron_density_of_states_mass_mₑ": 0.53, "effective_density_of_conduction_states_at_300_K_per_cm3": 9.6e+18, "conduction_bottom_at": "near k = (0.18, 0, −0.27)", "distance_to_the_next_conduction_band_eV": 0.82, "hole_mass_mₑ": 0.49, "hole_masses_by_direction_mₑ": {"along b": 0.27, "at 15° from [101]": 0.51, "at 2° from [10−1]": 3.0}, "hole_density_of_states_mass_mₑ": 0.9, "effective_density_of_valence_states_at_300_K_per_cm3": 2.1e+19, "valence_top_at": "Γ", "distance_to_the_next_valence_band_eV": 0.49}, "ground_state": {"method": "r²SCAN+rVV10", "program": "dft", "energy_above_hull_meV_per_atom": 39, "magnetic_order": "none"}, "notes_on_the_results": {"notes": ["The remaining notes are on the crystal's structure and ground state.", "The crystal's relaxation moved far from the starting structure.", "Another structure of this formula, one from OQMD in space group Pm too but with its atoms arranged differently, lies 6 meV per atom below the crystal."]}, "run_times": {"this_property": ["r²SCAN+rVV10 single point with band energies, 5 runs (8 atoms, 50 k-points): from 6 s (bands at 84 k-points) to 17 s (bands at 275 k-points) on 16 vCPUs (AMD EPYC), summing to 62 s.", "r²SCAN+rVV10 single point with band energies (8 atoms, 50 k-points, bands at 1 k-point): 8 s on 4 vCPUs (AMD EPYC).", "BoltzTraP2, band interpolation and Boltzmann transport (8 atoms, 2 bands, 576 irreducible k-points): 6 s on 4 vCPUs (Intel Xeon).", "Together these used 17 vCPU-minutes."]}}